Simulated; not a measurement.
{"formula": "LiSr2(CN2)Br3", "space_group": "Fd-3m", "property": "relaxed structure and formation energy", "method": {"name": "r²SCAN", "program": "dft", "known_error": "On oxides and halides in our tests, it missed measured formation enthalpies by 0.07 eV per atom and volumes by 1% on average. Its competing phases and elements may have used any of our builds. Put on one zero, their energies agreed within 0.13 meV per atom in nine of ten, but about one magnetic run in fifty ended in another state."}, "notes": ["A learned potential took the relaxation's first steps, and DFT finished it. No distortion of lower symmetry was looked for, except any that an order of spins or orbitals brings, so the crystal may be unstable against one.", "The hull is built from a list of measured and predicted phases of these elements, in the same method. Most of those were relaxed by a learned potential and then loosely by DFT, which in a few left the potential's cell as it was.", "Our list of phases has no other structure of this formula, so none was compared.", "The gap in r²SCAN is typically 20 to 30% too narrow, by our tests."], "structure": {"origin_choice": 2, "cell": {"a": 14.632}, "sites": [["Li", "16c", 0, 0, 0], ["Sr", "32e", 0.2783, 0.2783, 0.2783], ["C", "16d", 0.5, 0.5, 0.5], ["N", "32e", 0.4517, 0.4517, 0.4517], ["Br", "48f", 0.3211, 0.125, 0.125]], "relaxed_in": "r²SCAN", "before_relaxation": {"source": "a calculated one from the Materials Project", "space_group": "Fd-3m", "origin_choice": 2, "cell": {"a": 14.762}, "sites": [["Li", "16c", 0, 0, 0], ["Sr", "32e", 0.2786, 0.2786, 0.2786], ["C", "16d", 0.5, 0.5, 0.5], ["N", "32e", 0.4517, 0.4517, 0.4517], ["Br", "48f", 0.3209, 0.125, 0.125]]}}, "values": {"formation_energy_eV_per_atom": -1.673, "energy_above_hull_meV_per_atom": 0, "cohesive_energy_eV_per_atom": 4.6, "band_gap_eV": 4.69, "gap_is_direct": true, "least_direct_gap_eV": 4.69, "density_g_per_cm3": 3.92, "volume_Å3_per_atom": 21.75, "magnetic_order": "none", "dimensions_of_bonding": 3, "is_polar": false, "nearest_neighbours_Å": {"C–N": 1.22, "Sr–N": 2.57, "Li–Br": 2.79}, "neighbours": {"Li": "6 Br at 2.79 Å [LiBr₆ octahedron, angles 87 to 93°]", "Sr": "3 N at 2.57 Å and 6 Br (3 at 3.23 and 3 at 3.63 Å)", "C": "2 N at 1.22 Å (180° apart)", "N": "1 C at 1.22 Å and 3 Sr at 2.57 Å", "Br": "2 Li at 2.79 Å (136° apart) and 4 Sr (2 at 3.23 and 2 at 3.63 Å)"}, "shortest_distances_of_other_pairs_Å": {"Sr–C": 3.3}, "lowest_mixture_of_other_formulas": [{"formula": "Sr2(CN2)Br2", "space_group": "C2/m", "share_of_atoms": 0.778, "formation_energy_eV_per_atom": -1.634, "structure_is_from": "OQMD"}, {"formula": "LiBr", "space_group": "P6_3mc", "share_of_atoms": 0.222, "formation_energy_eV_per_atom": -1.743, "structure_is_from": "the Materials Project"}], "energy_above_that_mixture_meV_per_atom": -16}, "notes_on_the_results": {"notes": ["Through its 6 Br, Li shares faces with 6 Sr, and corners with 6 Li (Li–Br–Li 136°) and 6 Sr. Through its 3 N and 6 Br, Sr shares faces with 3 Li and 3 Sr, edges with 6 Sr, and corners with 3 Li and 3 Sr. That count leaves out C.", "The formation energy is relative to bcc Li, fcc Sr (ferromagnetic in r²SCAN, unlike the real metal; the moments lower that metal by about 8 meV per Sr atom), graphite, N₂ molecules and solid Br₂.", "The LiBr in the mixture lies 7 meV per atom below its usual form, which is in space group Fm-3m (COD 9008664).", "The relaxed crystal is itself among the listed phases, one from the Materials Project, and the Materials Project or the COD lists a sample in its space group.", "No moments survive from a start with parallel spins.", "The band gap is direct, at Γ. The valence bands are as high at L, to within 0.01 eV."]}, "run_times": {"relaxation_and_ground_state": ["The learned potential PET-MAD, first guess at the structure, which DFT may not use (36 atoms): 14 s on 4 vCPUs (Intel Xeon).", "r²SCAN single point, 2 runs (36 atoms): 22 s (16 k-points, spin-polarised) and 26 s (4×4×4 k-mesh) on 4 vCPUs (AMD EPYC).", "r²SCAN relaxation (36 atoms, 16 k-points, 4 steps): 15 s on 16 vCPUs (AMD EPYC).", "r²SCAN single point with band energies, 2 runs (36 atoms, 16 k-points): 9 s (bands at 6 k-points) and 12 s (bands at 8 k-points) on 16 vCPUs (AMD EPYC).", "Together these used 14 vCPU-minutes."]}}